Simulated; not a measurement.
{"formula": "Zr", "space_group": "P6_3/mmc", "property": "the elastic constants, and the bulk, shear and Young's moduli, in a hybrid", "method": {"name": "small strains in a hybrid, starting from the crystal as relaxed in B3LYP", "program": "dft", "run_in": "B3LYP", "as_run": ["The DFT code strained the relaxed crystal in B3LYP. Its stresses are corrected for a coarse k-mesh by runs of r²SCAN. r²SCAN has next to no gap there, so that correction is rough. With unscreened exchange a metal's shear constants may be further off."], "in_general": "The crystal is strained slightly along each independent direction, in the hybrid that relaxed it and its own magnetic order. Each cell's atoms are relaxed on a coarse k-mesh, and r²SCAN's change of stress on a fine one corrects for that, except in a magnetic or correlated insulator, or where a strain nearly closes r²SCAN's gap. The moduli are Hill's means at 0 K. The DFT code relaxes the crystal and each strained cell's atoms, and gives the stresses. Our own scripts combine them and fit the constants.", "caveats": ["Those differ slightly, which adds to the error of any difference between the runs, and can by itself fail a check."]}, "caution": "Some of these results are doubtful; see the notes after them.", "values": {"bulk_modulus_in_GPa": 96, "shear_modulus_in_GPa": 49, "Young's_modulus_in_GPa": 126}, "structure": {"cell": {"a": 3.274, "c": 5.182}, "sites": [["Zr", "2c", "1/3", "2/3", 0.25]], "relaxed_in": "B3LYP", "starting_structure": "a measured one from the Crystallography Open Database"}, "notes_on_the_results": {"notes": ["The DFT code strained the relaxed crystal in B3LYP. Its stresses are corrected for a coarse k-mesh by runs of r²SCAN. r²SCAN has next to no gap there, so that correction is rough. With unscreened exchange a metal's shear constants may be further off.", "Elastic constants in GPa (atoms relaxed under strains of about 2%, x along a and y in the plane of a and b): C₁₁ = 162, C₁₂ = 60.5, C₁₃ = 63.0, C₃₃ = 166, C₄₄ = 47.1.", "A polycrystal, by Hill's mean: bulk modulus 96.0 GPa, shear modulus 49.3 GPa, Young's modulus 126 GPa, Poisson's ratio 0.28.", "With 1,764 k-points on the coarse mesh in place of 1,152, the bulk and shear moduli are 96.2 and 51.8 GPa, and single strains' stiffnesses move by up to 11%.", "Held at the hybrid's lattice and not its own, and with its atoms relaxed, r²SCAN gives a bulk modulus of 88.5 GPa and a shear modulus of 40.7 GPa."], "on_the_method": {"caveats": ["With 1,764 k-points on the coarse mesh in place of 1,152, the bulk and shear moduli are 96.2 and 51.8 GPa, and single strains' stiffnesses move by up to 11%."]}}, "run_times": {"this_calculation": ["r²SCAN relaxation in a fixed cell for the elastic constants, 5 runs (2 atoms, 10,000 k-points): from 4 s (1 step) to 33 s (3 steps) on 16 vCPUs (AMD EPYC), summing to 69 s.", "B3LYP relaxation in a fixed cell for the elastic constants, 4 runs (2 atoms, 1,152 k-points): from 20 s (1 step) to 4.0 min (4 steps) on 16 vCPUs (AMD EPYC), summing to 7.3 min.", "r²SCAN single point for the elastic constants, 8 runs (2 atoms): from 4 s (1,152 k-points) to 11 s (1,764 k-points) on 4 vCPUs, summing to 54 s.", "r²SCAN single point for the elastic constants, 2 runs (2 atoms, 10,000 k-points): 6 to 10 s each on 4 vCPUs.", "r²SCAN single point for the elastic constants, 2 runs (2 atoms, 10,000 k-points): 6 to 7 s each on 16 vCPUs (AMD EPYC).", "B3LYP single point for the elastic constants, 4 runs (2 atoms, 1,764 k-points): 37 s to 2.5 min each on 16 vCPUs (AMD EPYC), summing to 5.8 min.", "Together these used 3.9 vCPU-hours."]}}